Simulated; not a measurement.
{"property": "capture of carriers at a defect's level", "host": "wurtzite AlN", "formula": "AlN", "space_group": "P6_3mc", "defect": "Mg on a site of Al next to a vacancy of Al", "symbol": "Mg_Al–v_Al", "level": "(0/-1)", "series": ["Capture at the levels of Mg_Al–v_Al in wurtzite AlN", "Capture at the (0/-1) level of Mg_Al in wurtzite AlN, alone and with a neighbouring defect", "Capture at the (0/-1) level of v_Al in wurtzite AlN, alone and with a neighbouring defect"], "method": "Every value is calculated by DFT, and not measured, in our plane-wave PAW DFT code. Each is under its method's name: the screened hybrid HSE06; DD-r²SCAN, which is r²SCAN with a share of 1/ε∞ = 0.236 of unscreened exact exchange; the middle-range hybrid HISS; or plain r²SCAN, whose gap is too narrow. The cell has 160 sites, on r²SCAN's lattice, with one mean-value k-point and smooth cutoffs centred on 480 eV (HSE06 and HISS) and 510 eV (DD-r²SCAN and r²SCAN). Each charge's start came from a search of many sites, shapes and spins in r²SCAN and HSE06, on an earlier build. HSE06 relaxed those starts. To find two states that a downhill path joins, one charge's structure is then given the other charge and relaxed. Each method relaxed both states at those spins, and followed each along the line through the minima, with closed shells kept unpolarised. Lower electronic states were searched for at both minima's structures, and not at the other points. The points take a looser SCF tolerance than the default, which moved a test's energy by under 0.2 meV. Where the carrier leaves its orbital on the defect, the difference of the two curves is extended as a straight line. Levels have Kumagai and Oba's correction (Phys. Rev. B 89, 195205), and count from that method's own band edges. The ions beyond the cell are added, as a second vibration that a point charge displaces, to the relaxation energies, Huang–Rhys factors, light, barriers and cross-sections. Cross-sections follow Alkauskas, Yan and Van de Walle (Phys. Rev. B 90, 075202), on each method's anharmonic curves. All take HSE06's electron–phonon coupling with the bands within 26 meV of the edge, uncorrected for the cell's charge, and a point charge's Sommerfeld factor at HSE06's harmonic mean mass. That analysis is by our own code. There is no spin–orbit coupling, dispersion term, vibrational entropy or narrowing of the gap by vibrations.", "lab_check": {"result": "This kind missed most of the marks that were set before it was compared with measurements. Only its levels passed. The figures are HSE06's, mostly for Si, Ge and GaN, and no gate oxide or silicon nitride was checked.", "levels": "Passed in HSE06 and DD-r²SCAN, and missed in the other two. 55 of 57 were found, and missed by 0.13 eV on average (10% of the gap), and by up to 0.67. DD-r²SCAN's missed by 0.13, HISS's by 0.18 and r²SCAN's by 0.28. Differences within a host missed by 0.14 eV, which is 90% of their mean size, though those over 0.2 eV had the right sign in 93% of pairs. The only three in oxides (Ga₂O₃ and ZnO) were all about 0.4 eV too shallow (34 to 71% of their depth). HSE06's gaps of GaN and AlN are 8% too narrow, and the other hybrids' 5 to 16% too wide. Oxides' gaps may be further off.", "relaxation_energies": "Missed. 20 were too large by 0.17 eV on average (53% of the measured mean), as an offset and not a factor, and the other hybrids' were larger still. In GaN about 0.07 eV of that comes from how the measured ones are defined. Changes within a host were good to 28%, and those over 0.1 eV had the right sign in 96% of pairs. Ten phonon energies were 37% too low, largely as they leave out the ions beyond the cell.", "light": "Missed. All 16 energies were too low, by 0.45 eV on average (17%; DD-r²SCAN's missed by 12% and HISS's by 11%) and by up to 1.3 in ZnO, though changes over 0.2 eV within a host all had the right sign. Ten widths in GaN were within 11% on average, but their order was unreliable.", "cross_sections": "Missed badly. 30 of 44 got a value. The 16 that release under three times their relaxation energy were off by a median factor of 10, and by up to 10⁵. The other 14 were off by a median factor of about 6,000, and by up to 10¹⁰ or more, nearly all too low, as were all 7 at attractive centres.", "barriers": "Missed. The cross-sections' own had a value for only 11, which missed by 0.02 eV on average, or as much as their size. Of the 16 classical barriers on the curves, 8 were under 0.1 eV, and the rest were 0.12 to 2.3 eV. So a high barrier or a small cross-section here doesn't show that the real capture is slow."}, "known_error": "A random sample, of 69 levels of 25 defects, was repeated in HSE06 in a cell about twice as large, at one k-point. In gaps over 2 eV the levels moved by 0.3% of the gap on average, the relaxation energies by 1.5% of their mean and the barriers by 5% of theirs. In narrower gaps those were 1.3%, 7% and 27%, the last mostly in a few cases. Cross-sections typically moved under twofold, but at worst by over 10⁵ (in Ge). By the later, fuller set of those repeats, about one in nine distances between the minima, and one in seven Huang–Rhys factors, moved by 10% or more. Searching 26 crossings in all coordinates changed their barriers by about 20% of their mean, and lowered 5 by over 0.1 eV. In a small cell, VASP's HSE06 repeated 172 sums of the two relaxation energies to 0.3% of their mean in the wider gaps, and to 0.5% in the narrower. In one more it ended in another electronic state, and was 55% higher. A barrier that rests on an extended curve is rough. Searching 61 defects again, with three times the random moves, found a lower state at 7 of their 183 stable charges (4%).", "definitions": "Q is the mass-weighted distance along the straight line from the higher charge's minimum (x = 0) to the lower's (x = 1). A charge's relaxation energy is its energy at the other's structure above its own minimum. Its phonon energy is from the cell's curvature along Q about that minimum, and its Huang–Rhys factor counts the phonons in its relaxation. A barrier on the curves is the least classical energy at which the two states meet, with the carrier at its band's edge. Tunnelling or a crossing off the line can make a real activation energy far lower, and a repulsive centre's field adds to it. Marcus's is (released − λ)²/4λ, for the mean relaxation energy λ, where the two are within twofold. A capture is inverted if it releases more than the final charge's relaxation energy. Light's energies are vertical ones, between the level and that band's edge. They're given where they lie in the gap and both charges keep the carrier on the defect, and don't show that it glows. A width is at half height, for a Gaussian. It takes one vibration along the line for all those in the cell, and so is narrower than they would give wherever soft and stiff ones both take part. A cross-section is for direct capture by many phonons alone, into one final structure, and is the coefficient over √(3kT/m), with the density-of-states mass. It leaves out capture through excited or hydrogen-like states, other vibrations, Auger capture and light, so a real one can be far larger. The carrier is taken to be in its band, though many oxides trap holes by themselves. A host's atom between the sites, with an empty site beside it, has sometimes just swung aside by about 1 Å, with its bonds whole. A small v is a vacancy.", "notes_with_values_in_HSE06_unless_they_name_another_method": ["Some of these results are doubtful; see the notes after them."], "band_gap_eV": {"HSE06": 5.59, "DD-r²SCAN": 6.65, "HISS": 6.62, "r²SCAN": 4.91}, "level_above_valence_band_eV": {"HSE06": 1.52, "DD-r²SCAN": 2.15, "HISS": 2.16, "r²SCAN": 0.84}, "distance_between_the_minima_u½Å": {"HSE06": 0.93, "DD-r²SCAN": 1.2, "HISS": 1.26, "r²SCAN": 0.81}, "longest_move_of_an_atom_Å": {"HSE06": 0.09, "DD-r²SCAN": 0.15, "HISS": 0.14, "r²SCAN": 0.07}, "part_of_each_relaxation_energy_from_ions_beyond_the_cell_eV": 0.2, "states": [{"charge": 0, "net_spin_μB": 2, "structure_in_HSE06": "One Mg lies on a 4-fold site of Al, with 4 N at 2.01 to 2.06 Å. A 4-fold site of Al is empty, 3.06 Å from the Mg."}, {"charge": -1, "net_spin_μB": 3, "structure_in_HSE06": "One Mg lies on a 4-fold site of Al, with 4 N at 2.00 to 2.07 Å. A 4-fold site of Al is empty, 3.05 Å from the Mg."}], "electron_capture": {"reaction": "Mg_Al–v_Al(0) + e⁻ → Mg_Al–v_Al(-1)", "centre": "neutral", "energy_released_eV": {"HSE06": 4.07, "DD-r²SCAN": 4.5, "HISS": 4.46, "r²SCAN": 4.06}}, "hole_capture": {"reaction": "Mg_Al–v_Al(-1) + h⁺ → Mg_Al–v_Al(0)", "centre": "attractive", "energy_released_eV": {"HSE06": 1.52, "DD-r²SCAN": 2.15, "HISS": 2.16, "r²SCAN": 0.84}}, "agreement_between_methods": {"the_level_lies": {"in the gap's lower half": "HSE06, DD-r²SCAN, HISS and r²SCAN"}}, "atoms_in_HSE06": {"bonds_and_near_distances_that_change_most_Å_from_0_to_-1": ["N6–N5 3.539 → 3.401", "N6–N7 3.564 → 3.459", "N5–N7 3.555 → 3.462", "Al2–N6 1.900 → 1.865", "Al1–N5 1.899 → 1.869", "N8–Al6 1.929 → 1.899", "N6–Al5 1.881 → 1.852", "Al4–N6 1.881 → 1.854", "Al3–N5 1.880 → 1.854"], "shortest_distances_between_a_vacancy's_neighbours_Å": ["N–N 3.37 → 3.30 (3.07 in the perfect crystal)", "N–N 3.37 → 3.31 (3.07 in the perfect crystal)", "N–N 3.54 → 3.40 (3.11 in the perfect crystal)", "N–N 3.50 → 3.47 (3.07 in the perfect crystal)", "N–N 3.55 → 3.46 (3.11 in the perfect crystal)", "N–N 3.56 → 3.46 (3.11 in the perfect crystal)"], "columns": "atom | place at x = 0, in Å from the defect's middle | move to x = 1, in Å | moments at x = 0 and 1, in μB | Bader charges likewise", "nearest_atoms": ["Mg1 | 0.80 0.46 1.23 | -0.01 -0.01 -0.01 | -0.02 0.02 | 1.69 1.69", "N1 | 2.44 -0.54 0.64 | 0.00 0.00 0.00 | 0.00 0.00 | -2.46 -2.47", "N2 | 0.76 2.38 0.64 | 0.00 0.00 0.00 | 0.00 0.00 | -2.46 -2.47", "N3 | -0.92 -0.53 0.84 | 0.00 0.00 0.00 | -0.70 0.67 | -1.71 -1.80", "N4 | 0.75 0.43 3.28 | 0.01 0.00 0.00 | -0.03 0.02 | -2.44 -2.45", "N5 | -2.56 0.56 -1.89 | 0.06 -0.04 0.02 | 0.73 0.53 | -1.74 -1.96", "N6 | -0.80 -2.51 -1.89 | 0.00 0.08 0.03 | 0.73 0.50 | -1.74 -1.99", "N7 | 0.99 0.58 -1.88 | -0.03 -0.02 0.01 | 0.74 0.65 | -1.75 -1.85", "N8 | -0.79 -0.46 -4.28 | 0.00 0.00 -0.03 | 0.03 0.01 | -2.47 -2.48", "Al1 | -2.35 0.44 -3.77 | 0.01 -0.01 0.05 | 0.04 0.02 | 2.48 2.48", "Al2 | -0.79 -2.26 -3.77 | 0.00 0.02 0.06 | 0.04 0.02 | 2.48 2.48", "Al3 | -3.96 -0.49 -1.19 | 0.04 0.01 -0.01 | 0.03 0.02 | 2.48 2.48", "Al4 | 0.82 -3.18 -1.19 | -0.04 0.03 -0.01 | 0.03 0.02 | 2.48 2.48", "Al5 | -2.41 -3.19 -1.19 | 0.04 0.04 -0.01 | 0.03 0.02 | 2.48 2.48", "Al6 | -0.79 -0.46 -6.21 | 0.00 0.00 0.00 | 0.00 0.00 | 2.48 2.48"]}, "host_crystal": {"primitive_cell_Å": ["3.1071 0.0000 0.0000", "-1.5536 2.6908 0.0000", "0.0000 0.0000 4.9789"], "supercell_matrix": [[-4, 0, 0], [1, -2, 2], [2, 5, 0]], "nearest_image_Å": 12.4, "means_over_directions_in_r²SCAN": {"optical_permittivity": 4.24, "static_permittivity": 8.23, "mean_longitudinal_optical_phonon_meV": 113}, "masses_of_one_band_and_valley_in_HSE06": {"electron": {"density_of_states": 0.3, "harmonic_mean": 0.3}, "hole": {"density_of_states": 1.6, "harmonic_mean": 0.64}}}, "notes_on_the_results": {"notes_with_values_in_HSE06_unless_they_name_another_method": ["In the search for starts Mg_Al–v_Al(0) had another spin within 0.1 eV, so its spin is undecided.", "Mg_Al–v_Al(0) has opposed moments, and may be a broken-symmetry stand-in for its true spin state.", "In the search for starts Mg_Al–v_Al(-1) had another spin within 0.1 eV, so its spin is undecided.", "In HSE06, DD-r²SCAN, HISS and r²SCAN the carrier couldn't be followed, since in HSE06 another atom's moment also reverses between the two states, so there are no curves."]}, "run_times": ["HSE06 relaxation and search for lower electronic states in our DFT code, 3 runs (159 atoms): 19 to 26 s each on one H100.", "HSE06 in our DFT code: both charges' relaxations, the points of both curves, and the searches for lower electronic states (159 atoms): 149 s on one H100.", "HSE06 relaxation of the perfect supercell, and band edges in the primitive cell, in our DFT code (160 atoms): 16 s on one H200.", "HSE06 electron–phonon couplings with the band edges in our DFT code (159 atoms): 57 s on one H100.", "DD-r²SCAN in our DFT code: both charges' relaxations, the points of both curves, and the searches for lower electronic states (159 atoms): 224 s on one H100.", "DD-r²SCAN relaxation of the perfect supercell, and band edges in the primitive cell, in our DFT code (160 atoms): 17 s on one H200.", "HISS in our DFT code: both charges' relaxations, the points of both curves, and the searches for lower electronic states (159 atoms): 201 s on one H100.", "HISS relaxation of the perfect supercell, and band edges in the primitive cell, in our DFT code (160 atoms): 34 s on one H200.", "r²SCAN in our DFT code: both charges' relaxations, the points of both curves, and the searches for lower electronic states (159 atoms): 754 s on 32 vCPUs (AMD EPYC 9755).", "r²SCAN relaxation of the perfect supercell, and band edges in the primitive cell, in our DFT code (160 atoms): 12 s on one H200."]}